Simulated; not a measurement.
{"formula": "NbO2", "space_group": "I4_1/a", "property": "point defect", "of": {"defect": "Cl on O's site", "site": ["O", "16f", 0.125, 0.0239, 0.7486]}, "method": {"name": "HSE06 supercell at one k-point, with the atoms relaxed from where r²SCAN left them after a search in PBEsol, and corrected for its size, with r²SCAN's changes of energy in a larger supercell of 192 atoms", "program": "VASP 6.6.1, with our DFT code for the band gap and the permittivities, and pydefect 0.10.1 for the correction", "known_error": "Twenty donors' levels were 0.13 eV from measured ones on average, but the eight deeper than 0.1 eV were 0.3 off and the worst 1.2; those tests had no larger supercell and no relaxation in the hybrid."}, "notes": ["Only the nearest neighbours are listed, so longer bonds may be left out. An element's sites are numbered in the order in which the structure lists them."], "caution": "Some of these results are doubtful; see the notes after them.", "structure": {"origin_choice": 2, "cell": {"a": 13.728, "c": 5.99}, "sites": [["Nb", "16f", 0.114, 0.1245, 0.4736], ["Nb", "16f", 0.1251, 0.3845, 0.2205], ["O", "16f", 0.0127, 0.3743, 0.9899], ["O", "16f", 0.0258, 0.3757, 0.5031], ["O", "16f", 0.125, 0.0129, 0.2573], ["O", "16f", 0.125, 0.0239, 0.7486]], "relaxed_in": "r²SCAN", "starting_structure": "a measured one from the Crystallography Open Database"}, "values": {"host_band_gap_eV": 1.49, "stable_charges": [1, 0], "further_charges_may_be_stable": true, "transition_levels": [{"charges": "+1/0", "above_valence_band_eV": null, "below_conduction_band_eV": null}]}, "ground_state": {"method": "r²SCAN", "program": "our DFT code", "energy_above_hull_meV_per_atom": 0, "magnetic_order": "none"}, "notes_on_the_results": {"notes": ["The perfect crystal gains by a distortion that a defect or a carrier set off in another calculation, so it is probably unstable at 0 K, and these numbers are for the undistorted form.", "Charges from +1 to −1 were calculated, in a supercell of 96 atoms whose images lie 10.2 Å apart. There, at one mean-value k-point, away from Γ, VASP relaxed 30 defect structures with PBEsol, and then, with r²SCAN, the best at each charge that the defect held. A relaxation stops, often at its first step in the second functional, once it is predicted to gain under 4 meV more in the first or 8 meV in the second, and that gain is counted. One that runs out of steps may have up to 50 meV left. The size correction (after Kumagai and Oba) uses a static permittivity of 22 to 35 by axis. Each of three sites of O had its own search through the charges. The numbers here are for the site O4, on which the defect costs least in PBEsol at a charge of +1. Of the four sites that O has, only three were calculated.", "VASP then relaxed the perfect cell and two of the defect's structures in HSE06, on the same lattice. The perfect cell's atoms moved by up to 0.02 Å, which gained 0.09 eV, and the defect's structures were given the same moves beforehand. The valence-band top is the perfect cell's highest level, moved by r²SCAN's step from its k-point to the true top. The gap of 1.49 eV is HSE06's by our DFT code on r²SCAN's structure, less the 0.01 eV by which relaxing narrowed it at the cell's k-point.", "With r²SCAN, VASP also relaxed the states that are stable or nearly so in a larger supercell, of 192 atoms whose images lie 13.2 Å apart, and corrected them likewise. That changed their energies by −0.07 eV at +1. HSE06 wasn't run in that cell, and its energies at those charges are given the same changes.", "As the Fermi level rises through the gap, the defect's charge goes from +1 to 0. (+1/0) isn't settled: at a charge of 0, no state was found that holds its electron, but with a calculated band mass of 8.5 free-electron masses that would be bound too tightly for a hydrogen-like model. It isn't known whether the defect can turn negative.", "Counting from the valence-band top, the study from r²SCAN's energies, in HSE06's gap of 1.50 eV on r²SCAN's structure, has (+1/0) not settled.", "At a charge of +1, it has 3 Nb at 2.38 to 2.42 Å and 3 O at 2.82 to 2.89 Å, where O had 3 Nb at 1.91 to 2.18 Å and 3 O at 2.76 to 2.89 Å.", "In HSE06 some of the charge is in a band at a charge of 0, so that state is left out.", "The defect's own relaxation in HSE06 gained 0.19 eV at +1.", "The levels on the other sites are only for information, and are from r²SCAN's energies in the first supercell, counted from HSE06's valence-band top. On O3 it costs 0.02 eV more in mid-gap, and has (+1/0) not settled. On O1 it costs 0.20 eV more in mid-gap, and has (+1/0) not settled. So a lower state on another site may have been missed.", "These further numbers aren't settled. A state at a charge of 0 isn't counted, since some of the charge is in a band. If it is counted, then by HSE06's own states, at +1 and 0, (+1/0) lies 0.15 eV below the conduction-band bottom. The energy of so spread an electron depends on the cell. At its one k-point, the perfect crystal's lowest empty level lies 0.03 eV above the conduction-band bottom, and the electron gains up to 0.12 eV by exchange with itself.", "Another form of this crystal is 3 meV per atom lower, so this one may be unstable to a distortion that this supercell can't hold.", "The remaining notes are on the crystal's structure and ground state.", "At its size, the gap in r²SCAN is typically 20 to 40% too narrow, by our tests, and can be under half the real one."]}, "run_times": {"this_property": ["Our DFT code, r²SCAN single point (48 atoms, 24 k-points): 17 s on 4 vCPUs (AMD EPYC).", "Our DFT code, HSE06 single point with band energies, 2 runs (48 atoms, 24 k-points): 2.1 min (bands at 1 k-point) and 3.0 min (bands at 2 k-points) on 32 vCPUs (AMD EPYC).", "Our DFT code, r²SCAN single point with band energies (48 atoms, 45 k-points, bands at 4 k-points): 8 s on 16 vCPUs (AMD EPYC).", "Our DFT code, r²SCAN DFPT Γ-point phonons, permittivity and Born charges with their ground state (48 atoms, 81 k-points, 81-point k-mesh for the density and further k-points of its own for the field's response): 5.2 min on 16 vCPUs (AMD EPYC 9R45).", "pydefect, finite-size charge corrections, 29 runs: 2 to 4 s each on 4 vCPUs, summing to 69 s.", "Its runs, timed or not, include those on the perfect crystal, and the semilocal search for the defect's structures."]}}